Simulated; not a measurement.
{"formula": "HgTe", "space_group": "F-43m", "property": "dilute substitutional solute", "of": {"solute": "Ru"}, "method": {"name": "r²SCAN+rVV10 supercell, relaxed in a fixed cell and corrected for its strain", "program": "dft", "known_error": "In pure non-magnetic metals, plain r²SCAN missed 22 measured heats of solution by 0.13 eV on average and up to 0.5, 32 changes of volume by 0.6 Å³ and up to 3.8, with transition metals' the worst, and 18 bindings with a vacancy by 0.07 eV and up to 0.2, and all three heats at saturation were 0.3 to 0.7 eV too high; no compound was checked."}, "notes": ["One atom of Ru took the place of one of Hg or Te in a supercell of 54 atoms that repeats every 13.8 Å, and the atoms were relaxed in the fixed cell. Each of two unlike sites was calculated.", "No site between the atoms was calculated. Each relaxation kept its starting symmetry, so a lower form with less would have been missed. Zero-point motion and the entropy of vibrations are left out.", "The values leave out spin–orbit coupling."], "caution": "Some of these results are doubtful; see the notes after them.", "structure": {"cell": {"a": 6.526}, "sites": [["Hg", "4a", 0, 0, 0], ["Te", "4c", 0.25, 0.25, 0.25]], "relaxed_in": "r²SCAN+rVV10", "starting_structure": "a measured one from the Crystallography Open Database"}, "values": {"replaces": "Hg", "heat_of_solution_from_its_element_eV": 1.49, "chemical_potential_of_the_replaced_atom_for_that_heat_from_its_element_eV": -0.32, "heat_of_solution_at_saturation_eV": 2.4, "change_of_volume_Å3_per_solute_atom": -18.1}, "ground_state": {"method": "r²SCAN+rVV10", "program": "dft", "energy_above_hull_meV_per_atom": 0, "magnetic_order": "none"}, "notes_on_the_results": {"notes": ["Its heat of solution on Hg is 1.49 eV, counted from hcp Ru (space group P6_3/mmc). That is for the growth of the host that favours the solute most, with a chemical potential, counted from the element at 0 K, of −0.32 eV for Hg, in equilibrium with elemental Te. It would be 4.40 eV on Te, in the growth that favours each. At saturation the heat on Hg is 2.40 eV, with chemical potentials, counted from the elements at 0 K, of −0.59 eV for Ru and 0.00 eV for Hg, in equilibrium with elemental Hg and solid RuTe₂ from the Materials Project. The higher that is, the less dissolves.", "Relaxing moves the nearest atoms: 4 Te by 0.29 Å inwards on average. By the cell's stress and the host's bulk modulus, each atom of Ru would shrink the crystal by 18.1 Å³, or 52% of a mean atom's volume. For the fixed cell's strain, 0.02 eV has been taken off its energy there. The Ru has next to no moment.", "Only the neutral solute was calculated. The host's bands only touch or overlap slightly, so the real crystal may have a gap, and a charged solute may then cost less.", "The remaining notes are on the crystal's structure and ground state.", "The ground state's bands, in r²SCAN+rVV10, touch or overlap only slightly, and that functional can close a real gap."]}, "run_times": {"this_property": ["Choice of a supercell: 4 s on 16 vCPUs (AMD EPYC).", "r²SCAN+rVV10 single point, 3 runs (2 atoms, 15×15×15 k-mesh): 7 to 9 s each on 4 vCPUs (AMD EPYC), summing to 23 s.", "r²SCAN+rVV10 single point, 4 runs (54 atoms): from 45 s (2×2×2 k-mesh, spin-polarised) to 3.3 min (5×5×5 k-mesh, spin-polarised) on 16 vCPUs (AMD EPYC), summing to 6.5 min.", "r²SCAN+rVV10 relaxation in a fixed cell, 5 runs (54 atoms, 2×2×2 k-mesh): from 22 s (3 steps) to 70 s (spin-polarised, 4 steps) on 16 vCPUs (AMD EPYC), summing to 3.2 min.", "Together these used 2.6 vCPU-hours.", "Its runs, timed or not, include those on the perfect crystal, but not any shared ones behind its elements' energies and its competing phases."]}}